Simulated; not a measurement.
{"formula": "K2Co(C2O4)2·6H2O", "space_group": "P2_1/c", "property": "refractive index and optical absorption", "method": {"name": "r²SCAN+U+rVV10 by independent particles, moved to HSE06's gap, without excitons, local fields, phonons or spin–orbit coupling", "program": "dft", "known_error": "We have no test on magnets, and in our tests on 54 other crystals with direct gaps over 1.2 eV, it missed the refractive index measured below the gap by 3% on average."}, "notes": ["In a magnet one shift for all transitions is crude, and those within an ion's own shell, which colour many such crystals, are missing.", "The onsets share the error of HSE06's gap. In our tests on 44 magnetic insulators of 3d metals, HSE06 missed the measured gap, mostly an edge of absorption, by 0.7 eV on average, and was usually too wide.", "Coordinates of k are in the reciprocal axes of the conventional cell.", "The remaining notes are on the crystal's structure and ground state.", "In our tests on oxides, the gap in r²SCAN with a U missed measured ones by 0.5 eV on average, and was about as often too wide as too narrow.", "r²SCAN+U+rVV10 can choose the wrong magnetic order, or give one to a crystal that really has none."], "caution": "The crystal's structure or ground state is in some doubt; see the notes after the results.", "values": {"refractive_index_at_long_wavelengths": 1.55, "electronic_permittivity": 2.4, "refractive_index_at_589_nm": 1.57, "refractive_index_at_589_nm_by_polarisation": {"at 42° from c": 1.5, "along b": 1.58, "at 13° from a": 1.62}, "birefringence_at_long_wavelengths": 0.108, "birefringence_at_589_nm": 0.116, "abbe_number": 50, "onset_of_direct_absorption_at_1_per_μm_eV": 4.61, "onset_above_band_gap_eV": 0.12, "onset_of_direct_absorption_at_10_per_μm_eV": 5.88, "direct_absorption_at_589_nm_per_μm": 0, "efficiency_of_an_ideal_solar_cell_0.5_μm_thick_by_direct_absorption_percent": 0.0}, "structure": {"cell": {"a": 8.613, "b": 6.666, "c": 13.172, "beta": 119.54}, "sites": [["K", "4e", 0.3141, 0.1598, 0.3769], ["Co", "2a", 0, 0, 0], ["H", "4e", 0.0665, 0.5074, 0.2719], ["H", "4e", 0.0605, 0.5706, 0.156], ["H", "4e", 0.2234, 0.2132, 0.618], ["H", "4e", 0.3307, 0.0866, 0.1487], ["H", "4e", 0.4083, 0.4981, 0.2362], ["H", "4e", 0.4224, 0.5862, 0.3519], ["C", "4e", 0.2315, 0.6689, 0.0435], ["C", "4e", 0.2568, 0.6952, 0.4571], ["O", "4e", 0.0077, 0.0211, 0.6885], ["O", "4e", 0.1191, 0.7289, 0.072], ["O", "4e", 0.1653, 0.5352, 0.4262], ["O", "4e", 0.2178, 0.147, 0.1379], ["O", "4e", 0.3234, 0.5131, 0.0805], ["O", "4e", 0.365, 0.7493, 0.4258], ["O", "4e", 0.4745, 0.0136, 0.8213]], "relaxed_in": "r²SCAN+U+rVV10 (U = 2.3 eV on Co)", "starting_structure": "a calculated one from the Materials Project"}, "ground_state": {"method": "r²SCAN+U+rVV10", "program": "dft", "energy_above_hull_meV_per_atom": 39, "magnetic_order": "ferromagnetic", "kind_of_order_is_decided_in_this_method": false}, "notes_on_the_results": {"notes": ["Every transition is moved up by 1.07 eV, which makes the least direct gap 4.51 eV, as in HSE06. That is also its band gap, to within 0.02 eV.", "The transition across r²SCAN+U+rVV10's least direct gap, at the zone-boundary point k = (0.5, 0.5, −0.5), is forbidden or nearly so: its Kane energy 2|p|²/m is under 0.01 eV. The first transition at that point whose mean Kane energy is 1 eV or more lies 1.34 eV higher.", "Some polarisation reaches 1 per μm at 4.60 eV, and each has done so by 5.43 eV. But they don't all reach it at once until 5.92 eV.", "Up to 12 eV, the mean ε₂, smoothed by 0.1 eV, has 6 peaks, of which the lowest in energy and the most prominent are 0.38 at 4.8 eV, 1.3 at 6.8 eV, 1.8 at 9.5 eV and 2.5 at 10.2 eV.", "The remaining notes are on the crystal's structure and ground state.", "The magnetic order is undecided, since the lowest states are too close to rank with confidence."]}, "run_times": {"this_property": ["HSE06 single point with band energies (66 atoms, 12 k-points, bands at 6 k-points, spin-polarised): 92 s on 32 vCPUs (AMD EPYC).", "r²SCAN+U+rVV10 single point with independent-particle optics (66 atoms, 72 k-points, 36-point k-mesh for the optics, 319 bands, k·p interpolation between the k-points, spin-polarised): 3.1 min on 16 vCPUs (AMD EPYC).", "r²SCAN+U+rVV10 single point with independent-particle optics (66 atoms, 72 k-points, 1 k-point for the optics, 103 empty bands, spin-polarised): 4.1 min on 16 vCPUs (AMD EPYC).", "Together these used 2.7 vCPU-hours."]}}